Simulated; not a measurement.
{"formula": "AgCdAlTe3", "space_group": "Cm", "property": "point defect", "of": {"defect": "Cd vacancy"}, "method": {"name": "r²SCAN+rVV10 supercell at one k-point, searched from several starting structures in PBEsol, corrected for its size, and set against HSE06's band edges", "program": "VASP 6.6.1, with our DFT code for the band edges and the permittivity, and pydefect 0.10.1 for the correction"}, "notes": ["Charges from +4 to −2 were calculated, in a supercell of 48 atoms whose images lie 10.9 Å apart. There, at one mean-value k-point, away from Γ, VASP relaxed 30 defect structures with PBEsol, and then, with r²SCAN+rVV10, the best at each charge that the defect held. A relaxation stops, often at its first step in the second functional, once it is predicted to gain under 4 meV more in the first or 8 meV in the second, and that gain is counted. One that runs out of steps may have up to 50 meV left. The size correction (after Kumagai and Oba) uses a static permittivity of 9.8 to 10.3 by axis.", "The remaining notes are on the crystal's structure and ground state.", "r²SCAN+rVV10 puts Cu's and Ag's filled d levels too high, so such a compound's gap is typically 0.6 to 1.1 eV too narrow, and can close."], "caution": "Some of these results are doubtful; see the notes after them.", "values": {"host_band_gap_eV": 1.32, "stable_charges": [0, -1, -2], "further_charges_may_be_stable": true, "transition_levels": [{"charges": "0/-1", "above_valence_band_eV": null, "below_conduction_band_eV": null}, {"charges": "-1/-2", "above_valence_band_eV": 0.43, "below_conduction_band_eV": 0.9}], "formation_energy_with_fermi_level_at_valence_band_top_eV": {"0": null, "-1": 1.21, "-2": 1.64}, "formation_energy_with_fermi_level_in_mid_gap_eV": 0.31, "growth_for_these_energies": {"favours_the_defect": "most", "chemical_potentials_from_elements_at_0_K_eV": {"Cd": -1.03}, "in_equilibrium_with": ["the phases into which the crystal would decompose, in its place", "elemental Te", "solid CdTe from the Materials Project"]}, "opposite_growth": {"chemical_potentials_from_elements_at_0_K_eV": {"Cd": -0.7}, "in_equilibrium_with": ["the phases into which the crystal would decompose, in its place", "elemental Ag", "solid AgAlTe₂ from the Materials Project", "solid CdAl₂Te₄ from the Materials Project"], "adds_to_formation_energy_eV": 0.34}, "unpaired_electrons": {"-1": 1, "-2": 0}, "capture_of_a_carrier": {"charge_before": -1, "captures": "electron", "zero_phonon_line_eV": 0.9, "relaxation_energy_eV": 0.08, "mean_phonon_energy_meV": null, "huang_rhys_factor": null, "classical_barrier_to_nonradiative_capture_eV": null, "emission_peak_if_radiative_eV": 0.82, "emission_width_at_300_K_eV": 0.15}}, "structure": {"cell": {"a": 14.828, "b": 4.427, "c": 6.434, "beta": 115.74}, "sites": [["Ag", "2a", 0, 0, 0], ["Cd", "2a", 0.3283, 0, 0.3257], ["Al", "2a", 0.6595, 0, 0.6421], ["Te", "2a", 0.1602, 0, 0.8833], ["Te", "2a", 0.5014, 0, 0.2558], ["Te", "2a", 0.8242, 0, 0.5899]], "relaxed_in": "r²SCAN+rVV10", "starting_structure": "a calculated one, made by putting other elements into a structure from the Materials Project or the Crystallography Open Database and relaxing it with the learned potential PET-OMat"}, "ground_state": {"method": "r²SCAN+rVV10", "program": "our DFT code", "energy_above_hull_meV_per_atom": 20, "magnetic_order": "none"}, "notes_on_the_results": {"notes": ["Aligned by the mean electrostatic potential, HSE06's valence-band top lies 0.30 eV below r²SCAN+rVV10's, and its conduction-band bottom 0.12 eV above r²SCAN+rVV10's, whose gap is 0.90 eV with the supercell's settings. These values leave out spin–orbit coupling, which narrows the ground state's gap by 0.07 eV. Unless it is said below, a deep level stays put while those edges move, so its depth changes by that edge's shift.", "The level (0/−1) isn't given: a further hole may well be held like the one before it, but this method can't show how deeply. It isn't known whether the defect can turn positive.", "At a charge of −2, its 4 nearest Te (at first 2.79 to 2.86 Å away) move about 0.3 Å inwards. At a charge of −1, with one unpaired electron and 58% of the atoms' spin on six Te, its 4 nearest Te (at first 2.79 to 2.86 Å away) move about 0.3 Å inwards.", "These energies put the crystal 20 meV per atom above its competing phases of other formulas, which is within the functional's error, so it is taken as level with them, which narrows the chemical potentials' range or fixes them.", "At a charge of −1 the defect can capture an electron from the conduction-band bottom, which frees 0.90 eV. The atoms then move, by 1.0 amu^½ Å in mass-weighted distance, and give 0.08 eV to phonons, so the emission peaks at 0.82 eV. Of that relaxation, 0.05 eV is the correction for the cell's size, mostly for the ions' polarisation beyond it. The motion and its forces are only those within the cell. They relax too little within the cell for the phonons' energy to be told from noise, but by a classical estimate the band is 0.15 eV wide at half its height at 300 K. As it came, that energy is 32 meV, for a Huang–Rhys factor of 2.4, which is only for information. The two states' parabolas cross 2.2 eV up, which is the classical barrier to capture without light. Any error in HSE06's gap passes into these energies. With so little relaxation the barrier can't be told from noise either. In our tests in GaN, this method's emission peaks were 0.15 to 0.9 eV too low.", "At a charge of 0 at least one starting structure didn't settle, or rearranged the whole cell, and is left out. At a charge of 0 or above, the vacancy's holes can bond the anions around it in many ways. So further starting structures brought those anions together, or moved one towards the empty site. The most promising new structures, if any, were also relaxed in r²SCAN+rVV10, and count where it finds them clearly lower. A still lower one isn't ruled out.", "These further numbers aren't settled. By r²SCAN+rVV10's own states, at +4, +3, +2, +1, 0, −1 and −2, (0/−1) lies 0.58 eV inside the valence band. A carrier in a wide orbital is counted from its band edge there, and moves with it from r²SCAN to HSE06. The energy of a hole in a wide orbital depends on the cell. At its one k-point, the perfect crystal's highest filled level lies 0.41 eV below the valence-band top. At a charge of −1 the search for a trapped hole found one that is bound by 0.43 eV, but only 18% of it lies on its leading atom. The distortion that traps the hole costs 0.08 eV, so that its light would peak at 0.82 eV.", "These numbers aren't settled, and are only for information. With the Fermi level at the valence-band top, the formation energy came out at 1.12 eV or less at a charge of 0. A bound isn't a run's energy, but that of the next charge with a weakly bound carrier added.", "With the Fermi level at the valence-band top, the formation energy is 4.70 eV at a charge of +4, 3.82 eV at +3, 2.98 eV at +2 and 3.66 eV at +1. By these runs those charges are never stable, and in a larger cell the defect may not keep them.", "With the Fermi level less than 0.51 eV below the conduction-band bottom its energy is below zero, so it would form until it had pushed the Fermi level back."], "on_the_method": {"known_error": "This sort of defect wasn't checked systematically, but donors' levels deeper than 0.1 eV were 0.4 eV from measured ones on average, and anion vacancies' 0.6 eV; formation energies were 0.5 eV off for Schottky and Frenkel pairs, nearly all in halides, and a like calculation of neutral oxygen vacancies was 0.8 eV off."}}, "run_times": {"this_property": ["Our DFT code, r²SCAN single point, 2 runs (6 atoms): 5 s (48 k-points) and 29 s (192 k-points) on 4 vCPUs.", "Our DFT code, r²SCAN single point with band energies (6 atoms, 135 k-points, bands at 164 k-points): 17 s on 16 vCPUs (Intel Xeon).", "Our DFT code, r²SCAN single point with band energies (6 atoms, 135 k-points, bands at 21 k-points): 22 s on 4 vCPUs (Intel Xeon Platinum 8488C).", "Our DFT code, HSE06 single point with band energies (6 atoms, 72 k-points, bands at 2 k-points): 77 s on 16 vCPUs (AMD EPYC).", "Our DFT code, HSE06 single point (6 atoms, 72 k-points): 59 s on 16 vCPUs (AMD EPYC).", "Our DFT code, r²SCAN single point with band energies (6 atoms, 135 k-points, bands at 4 k-points): 14 s on 4 vCPUs (AMD EPYC).", "Our DFT code, r²SCAN DFPT Γ-point phonons, permittivity and Born charges with their ground state (6 atoms, 135 k-points, further k-points of its own for the field's response): 66 s on 16 vCPUs (AMD EPYC).", "pydefect, finite-size charge corrections, 36 runs: 1 to 4 s each on 4 vCPUs (AMD EPYC), summing to 94 s.", "Its runs, timed or not, include those on the perfect crystal, and any on an element, but not those behind its hull of competing phases."]}}